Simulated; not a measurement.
{"formula": "Pb3Bi2S6", "space_group": "Cmcm", "property": "relaxed structure and ground state", "method": {"name": "BLYP", "program": "dft", "in_general": "The crystal is relaxed with density functional theory in a plane-wave PAW code, using BLYP, a GGA functional, with spin. DFT starts from a learned potential's guess (PET-MAD or PET-OMat) where that lies near the starting structure, and from the starting structure too where the guess goes far. A few collinear magnetic orders are tried wherever a moment survives, and the relaxation keeps the starting symmetry unless such an order lowers it. All this is at 0 K, for perfectly ordered crystals, without zero-point energy, spin–orbit coupling, a Hubbard U or long-range dispersion forces.", "caveats": ["Spin–orbit coupling, which is left out, may narrow or close this gap. In our tests on 266 insulators with bismuth, pooled over methods from PBE and r²SCAN to hybrids and G₀W₀, it took 0.45 eV off the gap in the median, and up to 1.7.", "The real crystal has Pb and Bi mixed almost equally on two sites. This is an ordered model of it, with Bi on the one that it seems to prefer."]}, "values": {"volume_Å3_per_atom": 28.74, "density_g_per_cm3": 6.47, "formation_energy_eV_per_atom": -0.47, "band_gap_eV": 0.97, "least_direct_gap_eV": 1.06, "magnetic_order": "none"}, "structure": {"cell": {"a": 4.172, "b": 14.064, "c": 21.552}, "sites": [["Pb", "4c", 0, 0.1513, 0.25], ["Bi", "8f", 0, 0.0994, 0.6377], ["Pb", "8f", 0, 0.3673, 0.5466], ["S", "4a", 0, 0, 0], ["S", "4c", 0, 0.8056, 0.25], ["S", "8f", 0, 0.2807, 0.0923], ["S", "8f", 0, 0.459, 0.6647]], "relaxed_in": "BLYP", "starting_structure": "a guess, made by exchanging Pb and Bi on two sites of an entry of the Crystallography Open Database", "before_relaxation": {"space_group": "Cmcm", "cell": {"a": 4.09, "b": 13.58, "c": 20.51}, "sites": [["Pb", "4c", 0, 0.1632, 0.25], ["Bi", "8f", 0, 0.082, 0.6428], ["Pb", "8f", 0, 0.3622, 0.5441], ["S", "4a", 0, 0, 0], ["S", "4c", 0, 0.81, 0.25], ["S", "8f", 0, 0.275, 0.087], ["S", "8f", 0, 0.457, 0.673]]}}, "notes_on_the_results": {"notes": ["Relaxed Pb₃Bi₂S₆: space group Cmcm, 22 atoms in the primitive cell, 28.74 Å³ per atom, 6.47 g/cm³", "Neighbours: Pb1 has 6 S (2 at 3.01 and 4 at 3.18 Å) [PbS₆ trigonal prism]. Bi has 6 S at 2.76 to 3.28 Å. Pb2 has 6 S at 2.85 to 3.23 Å [PbS₆ octahedron, uneven bonds, angles 84 to 93°]. S1 has 4 Pb at 2.97 Å and 2 Bi at 3.28 Å. S2 has 2 Bi at 2.76 Å and 2 Pb at 3.01 Å. S3 has 2 Bi at 2.86 Å and 3 Pb (2 at 3.11 and 1 at 3.23 Å). S4 has 3 Pb (1 at 2.85 and 2 at 3.18 Å) and 2 Bi at 2.93 Å.", "DFT ends in this structure from the starting structure.", "Formation energy: −0.470 eV per atom, from fcc Pb (space group Fm-3m), rhombohedral Bi (space group R-3m) and orthorhombic S₈ (space group Fddd).", "Magnetism: no moments survive from a start with parallel spins.", "Band gap (BLYP): 0.97 eV, indirect, from a point near k = (0, 0.54, 0) to the zone-boundary point k = (0, 1, 0). At their nearest, the two edges' k-points lie 0.20 Å⁻¹ apart. The least direct gap is 1.06 eV, at the zone-boundary point k = (0, 1, 0). Spin–orbit coupling, which is left out, may narrow or close this gap. In our tests on 266 insulators with bismuth, pooled over methods from PBE and r²SCAN to hybrids and G₀W₀, it took 0.45 eV off the gap in the median, and up to 1.7. Here k is in the reciprocal axes of the conventional cell."]}, "run_times": {"this_calculation": ["The learned potential PET-MAD, first guess at the structure, which DFT may not use (22 atoms): 9 s on 4 vCPUs (Intel Xeon).", "BLYP single point, 2 runs (22 atoms, 24 k-points, spin-polarised): 19 s each on 4 vCPUs (AMD EPYC).", "BLYP relaxation, 6 runs (22 atoms): from 10 s to 34 s (both of those: 96 k-points, 2 steps) on 16 vCPUs, summing to 2.0 min.", "BLYP relaxation (22 atoms, 24 k-points, 6 steps): 26 s on 4 vCPUs (AMD EPYC).", "BLYP single point with band energies, 2 runs (22 atoms, 48 k-points): 14 s (bands at 26 k-points) and 18 s (bands at 63 k-points) on 16 vCPUs.", "BLYP single point with band energies (22 atoms, 48 k-points, bands at 7 k-points): 14 s on 4 vCPUs (AMD EPYC).", "Together these used 47 vCPU-minutes."]}}